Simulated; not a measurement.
{"formula": "BaSnO3", "space_group": "C2/c", "property": "Bader charges", "method": {"name": "r²SCAN, with Bader's analysis of the density", "program": "our DFT code", "known_error": "In our tests on over 100 crystals, our DFT code's and VASP's mean charges of an element differed by 0.01 e in the median, and by about 0.3 e at most, in perchlorates, where our DFT code's match a calculation with all the electrons."}, "notes": ["Sites are numbered by element in the order of the structure's list, and are given only where an element's atoms differ by 0.05 e or more.", "A Bader charge is not an oxidation state: in a salt it's usually smaller, and in an alloy it also counts how the atoms share the space.", "Our own script averages the atoms' charges, and gives any maximum of the density on a bond between two like atoms of a non-metal or metalloid to those atoms.", "The values leave out spin–orbit coupling.", "The remaining notes are on the crystal's structure and ground state.", "The gap in r²SCAN is typically 20 to 30% too narrow, by our tests."], "structure": {"cell": {"a": 11.538, "b": 10.498, "c": 5.513, "beta": 92.67}, "sites": [["Ba", "8f", 0.2062, 0.1089, 0.2906], ["Sn", "4e", 0, 0.4247, 0.25], ["Sn", "4e", 0, 0.7503, 0.25], ["O", "8f", 0.0937, 0.2959, 0.4479], ["O", "8f", 0.0929, 0.4267, 0.928], ["O", "8f", 0.129, 0.1321, 0.8497]], "relaxed_in": "r²SCAN", "starting_structure": "a calculated one from the Alexandria database"}, "values": {"mean_charges_e": {"Ba": 1.59, "Sn": 2.48, "O": -1.36}, "charges_of_unlike_sites_e": {"Sn1": 2.52, "Sn2": 2.45}, "mean_basin_volumes_Å3": {"Ba": 25.1, "Sn": 10.8, "O": 15.8}}, "ground_state": {"method": "r²SCAN", "program": "our DFT code", "energy_above_hull_meV_per_atom": 136, "magnetic_order": "none"}, "notes_on_the_results": {"notes": ["The remaining notes are on the crystal's structure and ground state.", "The crystal lies 136 meV per atom above another structure of this formula, a measured one (COD 1538370) in space group Pm-3m."]}, "run_times": {"this_property": ["Our DFT code, r²SCAN single point with Bader charges (20 atoms, 128 k-points): 17 s on 16 vCPUs (AMD EPYC)."]}}